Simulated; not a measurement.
{"formula": "Mo3Si", "space_group": "Pm-3n", "property": "surface energy and work function", "of": {"face": "(1 1 0)", "termination": "half a plane of Si, with Mo at 0.86 Å beneath it as cut"}, "method": {"name": "r²SCAN on a slab", "program": "dft", "known_error": "In our r²SCAN tests, work functions were 0.2 eV too low on average and up to 0.7 (37 faces of 16 crystals), and five elements' mean surface energies within 21% of measurement; compounds' are untested."}, "notes": ["The surface stress is rough: in our test on one face of a metal, it went from 0.8 to 1.9 N/m with the mesh and the thickness.", "The cut leaves half of one plane on each side, and a face that ends in a whole plane can have very different values.", "The slab is bare and stoichiometric. A learned potential (PET-OMat) chose its cut and starting positions, from which r²SCAN relaxed it. A reconstruction may have been missed, and no other thickness was tried."], "values": {"surface_energy_J_per_m2": 2.77, "work_function_eV": 4.59, "tensile_surface_stress_averaged_over_directions_N_per_m": 3.1, "outer_atoms_move_out_from_slab_middle_A": {"Si": -0.2}}, "structure": {"cell": {"a": 4.885}, "sites": [["Mo", "6c", 0.25, 0, 0.5], ["Si", "2a", 0, 0, 0]], "relaxed_in": "r²SCAN", "starting_structure": "a measured one from the Crystallography Open Database", "slab": {"atoms": 24, "thickness_A": 10.4, "surface_cell": {"a": 4.88, "b": 6.91, "gamma": 90.0}}}, "ground_state": {"method": "r²SCAN", "program": "dft", "energy_above_hull_meV_per_atom": 0, "magnetic_order": "none"}, "notes_on_the_results": {"notes": ["The cut breaks 35.6 Mo–Si (2.73 Å) and 29.6 Mo–Mo (2.44 to 2.99 Å) bonds per nm², for the two new faces together.", "Another cut of this face gives 2.88 J/m², as the mean of its two sides."]}, "run_times": {"this_property": ["The learned potential PET-OMat, first guess at the structure, which DFT may not use (8 atoms): 6 s on 4 vCPUs (Intel Xeon).", "The learned potential PET-OMat, screening and relaxations of candidate slabs, 3 runs (at most 112 atoms): from 34 s (1 face) to 2.1 min (8 faces) on 16 vCPUs (Intel Xeon), summing to 3.5 min.", "r²SCAN relaxation in a fixed cell, 5 runs (cell with vacuum): from 77 s (24 atoms, 48 k-points, 4 steps) to 8.7 min (48 atoms, 36 k-points, 6 steps) on 16 vCPUs, summing to 17 min.", "r²SCAN single point, 6 runs: from 22 s (16 atoms, 896 k-points) to 1.7 min (48 atoms, 56 k-points, cell with vacuum) on 16 vCPUs, summing to 5.7 min.", "r²SCAN single point, 3 runs (8 atoms): from 37 s (2,016 k-points) to 2.3 min (1,848 k-points) on 4 vCPUs (Intel Xeon), summing to 4.2 min.", "Together these used 7.2 vCPU-hours.", "These runs were for 5 cuts of its faces together."]}}